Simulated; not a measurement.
{"formula": "La2Pd4AsP3", "space_group": "P-4m2", "property": "electric field gradients and quadrupole couplings", "method": {"name": "r²SCAN", "program": "dft", "known_error": "In our tests on 74 crystals, 83 quadrupole couplings of various elements lay typically 10% from the measured ones, and within 25% four times in five, though small ones can be far off."}, "notes": ["The gradients are for atoms at rest. Vzz is the tensor's principal value of largest size. A coupling is the size of eQVzz/h, for the isotope's tabulated quadrupole moment Q (Stone, IAEA, INDC(NDS)-0833, 2021). A site's number counts its element's sites in the structure's order."], "caution": "Some of these results are doubtful; see the notes after them.", "values": {"sites": {"La": {"Vzz_1e21_V_per_m2": -0.92, "asymmetry": 0.13, "isotope": "139La", "quadrupole_coupling_size_MHz": 4.6, "highest_NQR_line_MHz": 0.983}, "Pd1": {"Vzz_1e21_V_per_m2": null}, "Pd2": {"Vzz_1e21_V_per_m2": null}, "Pd3": {"Vzz_1e21_V_per_m2": null}, "As": {"Vzz_1e21_V_per_m2": -11.8, "asymmetry": 0.0, "Vzz_axis": "along c", "isotope": "75As", "quadrupole_coupling_size_MHz": 88.9, "highest_NQR_line_MHz": 44.4}, "P1": {"Vzz_1e21_V_per_m2": -4.55, "asymmetry": 0.0}, "P2": {"Vzz_1e21_V_per_m2": 0.86, "asymmetry": 0.07}}}, "structure": {"cell": {"a": 4.373, "c": 9.639}, "sites": [["La", "2g", 0, 0.5, 0.2497], ["Pd", "1a", 0, 0, 0], ["Pd", "1b", 0.5, 0.5, 0], ["Pd", "2g", 0, 0.5, 0.6205], ["As", "1c", 0.5, 0.5, 0.5], ["P", "1d", 0, 0, 0.5], ["P", "2g", 0, 0.5, 0.87]], "relaxed_in": "r²SCAN", "starting_structure": "a calculated one from the Alexandria database"}, "ground_state": {"method": "r²SCAN", "program": "dft", "energy_above_hull_meV_per_atom": 45, "magnetic_order": "none"}, "notes_on_the_results": {"notes": ["In 10²¹ V/m², Vzz comes out as +1.3 (asymmetry 0.00) at Pd1, +1.36 (asymmetry 0.00) at Pd2 and −2.45 (asymmetry 0.18) at Pd3. That isn't given as a value, since it's what is left of large parts that cancel, on which our codes have disagreed.", "By Löwdin's projections, As's p orbital along the axis of Vzz holds 1.30 electrons, and the two across it 1.12 each on average. These counts move charge from anions to cations, so they compare only between sites with like neighbours, and to about 0.03 electron. In our tests an imbalance of under 0.2 electron followed the gradient poorly.", "At La, P1 and P2, a coarser mesh of k-points may change the gradient by up to a quarter, or by 0.04 × 10²¹ V/m² where it is small."]}, "run_times": {"this_property": ["r²SCAN single point with electric field gradients (10 atoms, 2,028 k-points): 24 s on 16 vCPUs (AMD EPYC).", "r²SCAN single point with electric field gradients (10 atoms, 1,024 k-points): 48 s on 4 vCPUs (AMD EPYC).", "r²SCAN single point (10 atoms, 486 k-points): 40 s on 4 vCPUs (AMD EPYC).", "Together these used 12 vCPU-minutes."]}}